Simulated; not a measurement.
{"formula": "Sr2NiTeO6", "space_group": "P2_1/c", "property": "phonon spectrum", "method": {"name": "harmonic phonons by finite displacements in r²SCAN+U", "program": "The DFT code for the forces and phonopy 4.13 for the interpolation, with our own scripts for the force constants and sums", "known_error": "In our tests of r²SCAN on magnetic insulators, mostly with a U, the highest optical frequency at Γ, without any longitudinal shift, was typically 1% from the measured one and at worst 35% (17 crystals), and the entropy, which lacks the spins' part, up to 22% too low (4)."}, "notes": ["The force constants are from frozen waves at 8 distinct wavevectors, on a superlattice that is at least 11 Å across.", "Its magnetic state has less symmetry than its space group, as has any distortion that comes with it, which can split modes, and where it makes two kinds of one named point, the softer is listed.", "The LO–TO splitting is from Born charges and ε∞ found by perturbation theory with PBEsol+U, on the crystal as relaxed in PBEsol+U, with a U of 6.2 eV on Ni, so the longitudinal modes and the highest frequency are less sure than the rest.", "The sums over the modes are given whether or not the crystal survives to each temperature, and leave out anharmonicity, thermal expansion and the spins' part.", "An instability between the calculated wavevectors could be missed, as could a weak one to a uniform strain.", "The Debye temperature is that of a Debye spectrum with the same mean frequency, and can lie far from the usual one, which rests on the sound waves.", "The dispersion's lines are in the reciprocal axes of the conventional cell, and run from Γ up to the wave that doubles the primitive cell. A point with * is interpolated, which is least sure for the lowest branches, and can make a real mode imaginary. At ζ = 0 the longitudinal modes have their shift for that direction. The moments make some equivalent directions unlike. Each line is only one of those, and its indices don't say which.", "Wavevectors q are in the reciprocal axes of the conventional cell.", "The values leave out spin–orbit coupling.", "The remaining notes are on the crystal's structure and ground state.", "In our tests on oxides of divalent Mn or Ni, the gap in r²SCAN with a U was mostly too narrow, by up to 1.8 eV.", "r²SCAN+U can choose the wrong magnetic order, or give one to a crystal that really has none."], "values": {"has_imaginary_modes": false, "highest_frequency_cm-1": 757, "optical_frequencies_at_gamma_cm-1": [69, 87, 94, 96, 109, 118, 119, 121, 142, 144, 146, 147, 153, 154, 165, 166, 171, 179, 196, 206, 207, 214, 224, 229, 233, 234, 261, 263, 278, 286, 295, 326, 332, 356, 357, 367, 380, 387, 389, 401, 411, 416, 428, 448, 463, 578, 578, 579, 645, 646, 652, 655, 657, 659, 710, 732, 739], "frequencies_at_zone_boundary_cm-1": {"q = (0, 0, 1/2)": [57, 57, 71, 71, 101, 101, 116, 116, 120, 120, 127, 127, 135, 135, 153, 153, 160, 160, 165, 165, 176, 176, 222, 223, 227, 228, 233, 233, 246, 246, 273, 273, 288, 288, 325, 325, 359, 359, 384, 384, 391, 391, 421, 421, 433, 433, 457, 457, 578, 578, 613, 613, 646, 646, 657, 657, 724, 724, 745, 745], "q = (1/2, 0, 0)": [72, 81, 82, 92, 95, 96, 103, 116, 117, 121, 124, 127, 150, 154, 154, 155, 164, 172, 173, 181, 200, 202, 204, 211, 221, 225, 231, 232, 243, 247, 255, 256, 298, 303, 323, 340, 359, 368, 374, 375, 377, 381, 406, 407, 452, 457, 466, 468, 607, 608, 613, 615, 625, 626, 632, 632, 730, 730, 756, 757], "q = (1/2, 0, 1/2)": [73, 73, 91, 91, 100, 100, 111, 111, 124, 124, 131, 131, 143, 143, 157, 158, 162, 162, 171, 172, 183, 184, 210, 210, 224, 225, 236, 236, 254, 254, 264, 264, 289, 290, 336, 336, 362, 362, 379, 379, 381, 381, 406, 406, 452, 452, 470, 470, 604, 604, 608, 608, 626, 626, 654, 654, 727, 727, 750, 750], "q = (0, 1/2, 0)": [80, 80, 86, 86, 108, 108, 121, 121, 122, 122, 135, 136, 149, 149, 164, 165, 172, 172, 179, 179, 183, 183, 214, 214, 228, 229, 238, 238, 240, 240, 281, 281, 299, 299, 317, 317, 360, 360, 388, 388, 397, 397, 412, 412, 429, 429, 454, 454, 600, 600, 616, 616, 633, 633, 654, 654, 725, 725, 748, 748], "q = (0, 1/2, 1/2)": [84, 84, 91, 91, 94, 94, 111, 111, 121, 121, 129, 129, 161, 161, 164, 164, 180, 180, 182, 182, 197, 197, 211, 211, 224, 224, 228, 228, 249, 249, 272, 272, 291, 291, 321, 321, 372, 372, 384, 384, 389, 389, 410, 410, 438, 438, 448, 448, 611, 611, 616, 616, 629, 630, 633, 633, 728, 728, 756, 756], "q = (1/2, 1/2, 1/2)": [88, 88, 92, 92, 108, 109, 110, 110, 118, 118, 124, 124, 147, 147, 150, 151, 179, 179, 185, 185, 204, 205, 209, 209, 221, 221, 230, 230, 256, 256, 284, 284, 297, 298, 333, 333, 360, 360, 385, 385, 388, 388, 403, 403, 450, 450, 465, 465, 581, 581, 652, 652, 653, 653, 657, 658, 709, 711, 732, 734], "q = (1/2, 1/2, 0)": [93, 93, 100, 100, 105, 105, 107, 107, 116, 116, 126, 126, 159, 159, 162, 162, 176, 176, 187, 187, 193, 193, 215, 215, 222, 222, 225, 225, 250, 250, 288, 288, 302, 302, 330, 330, 362, 362, 380, 380, 390, 390, 400, 400, 456, 456, 459, 459, 603, 603, 615, 615, 654, 654, 655, 655, 721, 721, 738, 738]}, "dispersion_cm-1": {"(ζ, 0, 0)": {"ζ = 0": [0, 0, 0, 69, 87, 94, 96, 109, 118, 119, 121, 142, 144, 146, 147, 154, 157, 166, 171, 176, 179, 196, 205, 207, 214, 224, 229, 234, 261, 263, 272, 278, 288, 295, 326, 332, 356, 357, 370, 387, 389, 401, 411, 416, 428, 448, 457, 463, 578, 578, 579, 645, 646, 655, 655, 659, 710, 732, 735, 739], "ζ = 1/4*": [50, 50, 86, 91, 99, 103, 108, 113, 117, 122, 124, 134, 144, 147, 147, 148, 156, 164, 166, 172, 180, 186, 207, 213, 221, 221, 236, 244, 253, 259, 261, 273, 289, 299, 329, 331, 356, 361, 370, 381, 384, 391, 408, 411, 440, 454, 463, 464, 590, 590, 592, 631, 638, 640, 645, 648, 724, 730, 745, 750], "ζ = 1/2": [72, 81, 82, 92, 95, 96, 103, 116, 117, 121, 124, 127, 150, 154, 154, 155, 164, 172, 173, 181, 200, 202, 204, 211, 221, 225, 231, 232, 243, 247, 255, 256, 298, 303, 323, 340, 359, 368, 374, 375, 377, 381, 406, 407, 452, 457, 466, 468, 607, 608, 613, 615, 625, 626, 632, 632, 730, 730, 756, 757]}, "(0, ζ, 0)": {"ζ = 0": [0, 0, 0, 69, 87, 94, 96, 109, 118, 119, 123, 141, 144, 147, 152, 153, 165, 166, 170, 171, 179, 196, 206, 207, 214, 229, 233, 234, 258, 261, 271, 280, 286, 295, 326, 332, 356, 367, 380, 387, 389, 401, 410, 416, 426, 428, 448, 466, 578, 578, 579, 646, 652, 655, 657, 659, 710, 730, 732, 739], "ζ = 1/4*": [42, 51, 76, 95, 98, 99, 111, 116, 116, 126, 129, 136, 146, 149, 154, 158, 161, 168, 170, 173, 182, 192, 215, 216, 218, 224, 231, 232, 252, 261, 275, 280, 290, 299, 321, 324, 358, 364, 380, 387, 398, 403, 411, 411, 422, 431, 451, 460, 584, 592, 593, 628, 649, 650, 652, 657, 720, 727, 738, 746], "ζ = 1/2": [80, 80, 86, 86, 108, 108, 121, 121, 122, 122, 135, 136, 149, 149, 164, 165, 172, 172, 179, 179, 183, 183, 214, 214, 228, 229, 238, 238, 240, 240, 281, 281, 299, 299, 317, 317, 360, 360, 388, 388, 397, 397, 412, 412, 429, 429, 454, 454, 600, 600, 616, 616, 633, 633, 654, 654, 725, 725, 748, 748]}, "(0, 0, ζ)": {"ζ = 0": [0, 0, 0, 69, 87, 94, 96, 110, 118, 119, 121, 142, 144, 146, 147, 154, 165, 166, 171, 172, 179, 196, 205, 207, 214, 224, 232, 234, 261, 263, 272, 278, 287, 295, 326, 332, 356, 357, 380, 384, 389, 401, 411, 416, 428, 445, 448, 463, 578, 578, 579, 645, 647, 655, 657, 659, 710, 732, 734, 739], "ζ = 1/4*": [35, 38, 57, 73, 91, 97, 102, 110, 118, 119, 123, 135, 141, 141, 147, 156, 164, 164, 166, 169, 184, 194, 200, 214, 220, 224, 233, 234, 256, 262, 267, 281, 282, 293, 325, 329, 358, 358, 381, 386, 387, 398, 415, 421, 427, 444, 449, 462, 578, 578, 588, 642, 645, 646, 657, 657, 716, 730, 738, 743], "ζ = 1/2": [57, 57, 71, 71, 101, 101, 116, 116, 120, 120, 127, 127, 135, 135, 153, 153, 160, 160, 165, 165, 176, 176, 222, 223, 227, 228, 233, 233, 246, 246, 273, 273, 288, 288, 325, 325, 359, 359, 384, 384, 391, 391, 421, 421, 433, 433, 457, 457, 578, 578, 613, 613, 646, 646, 657, 657, 724, 724, 745, 745]}}, "density_of_states": {"bin_width_cm-1": 40, "percent_of_modes": [0, 2, 12, 11, 11, 10, 6, 5, 4, 9, 5, 6, 0, 0, 3, 5, 5, 1, 6]}, "mean_frequency_cm-1": 323, "mean_frequency_by_element_cm-1": {"Sr": 136, "Ni": 211, "Te": 268, "O": 413}, "debye_temperature_of_the_mean_frequency_K": 620, "widest_gap_cm-1": 108, "branch_groups": [{"branches": 34, "range_cm-1": [0, 307], "kinetic_energy_percent": {"O": 37, "Sr": 35, "Ni": 17, "Te": 11}}, {"branches": 2, "range_cm-1": [317, 340], "kinetic_energy_percent": {"O": 91}}, {"branches": 12, "range_cm-1": [355, 470], "kinetic_energy_percent": {"O": 86, "Te": 12}}, {"branches": 8, "range_cm-1": [578, 659], "kinetic_energy_percent": {"O": 94}}, {"branches": 4, "range_cm-1": [709, 757], "kinetic_energy_percent": {"O": 95}}], "zero_point_energy_meV_per_atom": 60.1, "vibrational_free_energy_meV_per_atom": {"50 K": 60, "100 K": 58, "200 K": 47, "298 K": 28, "600 K": -66, "1000 K": -248}, "vibrational_entropy_J_per_K_mol_atoms": {"50 K": 1.5, "100 K": 5.8, "200 K": 14.8, "298 K": 22.0, "600 K": 37.3, "1000 K": 49.5}, "isochoric_heat_capacity_J_per_K_mol_atoms": {"50 K": 3.6, "100 K": 9.4, "200 K": 16.4, "298 K": 19.8, "600 K": 23.4, "1000 K": 24.3}, "isochoric_specific_heat_at_298_K_J_per_g_K": 0.434, "mean_on_site_force_constant_N_per_m": {"Sr": 114, "Ni": 168, "Te": 762, "O": 197}, "rms_displacement_along_one_axis_at_298_K_Å": {"Sr": 0.082, "Ni": 0.067, "Te": 0.053, "O": 0.092}, "rms_displacement_along_one_axis_at_0_K_Å": {"Sr": 0.04, "Ni": 0.039, "Te": 0.027, "O": 0.059}, "rms_displacement_by_axis_at_298_K_Å": {"Sr": {"a": 0.081, "b": 0.085, "c": 0.081}, "Ni": {"a": 0.067, "b": 0.067, "c": 0.067}, "Te": {"a": 0.053, "b": 0.053, "c": 0.054}, "O": {"a": 0.089, "b": 0.096, "c": 0.091}}}, "measured": ["Measured on Sr2NiTeO6 (C2/m): highest zone-centre phonon 762 cm⁻¹ (powder, Raman)."], "structure": {"cell": {"a": 5.629, "b": 5.588, "c": 9.7, "beta": 125.41}, "sites": [["Sr", "4e", 0.2523, 0.0148, 0.7496], ["Ni", "2a", 0, 0, 0], ["Te", "2d", 0.5, 0, 0.5], ["O", "4e", 0.2061, 0.0045, 0.2597], ["O", "4e", 0.2688, 0.721, 0.0281], ["O", "4e", 0.3092, 0.2381, 0.0279]], "relaxed_in": "r²SCAN+U (U = 2.4 eV on Ni)", "starting_structure": "a calculated one from the Alexandria database"}, "ground_state": {"method": "r²SCAN+U", "program": "dft", "energy_above_hull_meV_per_atom": 0, "magnetic_order": "antiferromagnetic"}, "notes_on_the_results": {"notes": ["The optical frequencies at Γ are without the shift of the longitudinal modes, which takes none above the highest.", "The zone's boundary is listed only where a wave doubles the cell. The softest mode there has 52% of its kinetic energy on Sr, 31% on O and 12% on Te, and moves the atoms mostly along b. O moves furthest.", "The forces are those of its calculated antiferromagnetic order at 0 K."]}, "run_times": {"this_property": ["r²SCAN+U single point, 289 runs (spin-polarised): from 20 s (40 atoms, 32 k-points) to 3.4 min (80 atoms, 16 k-points) on 16 vCPUs, summing to 6.4 h.", "PBEsol+U single point, 2 runs (40 atoms, spin-polarised): 8 s (16 k-points) and 70 s (90 k-points) on 16 vCPUs.", "PBEsol+U relaxation (40 atoms, 16 k-points, spin-polarised, 6 steps): 41 s on 16 vCPUs (Intel Xeon).", "PBEsol+U single point with band energies, 3 runs (40 atoms, 90 k-points, spin-polarised): from 53 s (bands at 17 k-points) to 4.4 min (bands at 92 k-points) on 16 vCPUs (Intel Xeon), summing to 6.5 min.", "PBEsol+U DFPT permittivity and Born charges with their ground state (40 atoms, 36 k-points, further k-points of its own for the field's response, spin-polarised): 7.8 min on 16 vCPUs (Intel Xeon).", "phonopy, phonon spectrum and thermal properties from given force constants (20 atoms): 8 s on 4 vCPUs (AMD EPYC).", "phonopy, phonon density of states from given force constants (20 atoms): 4 s on 4 vCPUs (AMD EPYC).", "phonopy, phonon dispersion from given force constants (20 atoms): 2 s on 4 vCPUs (AMD EPYC).", "Together these used 106 vCPU-hours."]}}